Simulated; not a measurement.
{"formula": "Y2RuZn3", "space_group": "R-3m", "property": "optical response and colour of a metal", "method": {"name": "r²SCAN", "program": "dft", "known_error": "In our tests on 21 metals, its reflectance near 633 nm missed the measured one by 4 percentage points in the median, but by 19 to 28 in copper, TiN and AuAl₂, and in an earlier test by 38 in VN."}, "notes": ["The spectrum is that of independent particles, without local fields or spin–orbit coupling. The free electrons' damping isn't calculated, but taken as 0.1 eV. The transitions between bands are smeared by 0.1 eV, and their lifetimes, which would smooth peaks and dips, are left out.", "A reflectance is a flat surface's at normal incidence, and the colour is that of its mirror reflection in daylight. They and ε are means over polarisations. The film is free-standing and has that mean ε, and the sunlight is AM1.5G. The sphere is far smaller than the wavelength, and a value for a range is a mean over photon energy.", "The lowest plasmon is taken as the first energy at which ε₁ rises through zero with an ε₂ under 2, or under 5 if that zero is sharp. The strongest peak of energy loss can lie far higher. Over 8 eV ε₁ often grazes zero, so the plasmon can be many eV wide, and another zero could have counted. Its energy hasn't been tested against measurement."], "values": {"unscreened_plasma_energy_of_free_electrons_eV": 4.58, "least_unscreened_plasma_energy_over_polarisations_eV": 3.91, "polarisation_of_plasmon_and_onset": "across c", "lowest_plasmon_eV": 14.35, "interband_onset_eV": null, "reflectance_percent": {"450 nm": 57, "550 nm": 55, "633 nm": 54, "650 nm": 54}, "permittivity_at_633_nm": {"ε1": -1.8, "ε2": 20}, "interband_ε2": {"0.5 eV": 69, "0.75 eV": 42, "1 eV": 33, "1.25 eV": 26, "1.5 eV": 21, "2 eV": 19, "3 eV": 12, "5 eV": 6.5}, "plasmonic_quality_−ε1/ε2_at_633_nm": 0.09, "colour_CIELAB": {"L*": 79, "a*": 0, "b*": -2, "C*": 2}, "sunlight_absorbed_by_an_opaque_piece_percent": 39, "daylight_through_a_10_nm_film_percent": 24, "width_of_hyperbolic_range_eV": 0.0, "absorption_of_a_small_sphere_in_water_um2_per_um3": {"400 to 700 nm": 16, "700 to 1350 nm": 6.0}, "mean_interband_ε2_from_800_to_2500_nm": 35}, "structure": {"cell": {"a": 5.296, "c": 13.432}, "sites": [["Y", "6c", 0, 0, 0.3729], ["Ru", "3a", 0, 0, 0], ["Zn", "9d", 0.5, 0, 0.5]], "relaxed_in": "r²SCAN", "starting_structure": "a calculated one from the Alexandria database"}, "ground_state": {"method": "r²SCAN", "program": "dft", "energy_above_hull_meV_per_atom": 9, "magnetic_order": "none"}, "notes_on_the_results": {"notes": ["The free electrons' plasma energy is 4.58 eV (4.9 across c and 3.9 along c). The plasmon is given for light polarised across c, where the crystal conducts best. That polarisation's ε₁ first rises through zero at 1.94 eV, but with an ε₂ of 16 that is too damped to count as a plasmon. The lowest zero that is sharp, or has little loss, is the plasmon at 14.35 eV. By axis, the lowest plasmons are: none under 8 eV (a zero at 1.94 eV is too damped) across c and 6.80 eV (a zero at 0.81 eV is too damped) along c.", "Up to 8 eV, the mean ε₂ of the transitions between bands has a local peak of 7.7 at 6.0 eV. For light polarised across c, the ε₂ of the transitions between bands is already over 1 at 0.3 eV, the lowest energy that is looked at, so no onset is given. A clear window, in which it stays under 1 just above the plasmon, is looked for only where the plasmon lies under 5 eV.", "At 633 nm, by axis, ε is 0.13 + 16i across c and −5.5 + 27i along c. Depending on the polarisation, it reflects 50% across c and 62% along c, a contrast of 12 points.", "The absorption of a small sphere of it in water has no strong, clear peak between 0.5 and 5 eV, but rises to 61 μm² per μm³ by 5 eV. The sphere's plasmon needs ε₁ near −3.5 and a small ε₂.", "From 4.24 eV to 4.85 eV, ε₁ is negative for one polarisation and positive for another, and that is the widest of several such stretches. But to count as hyperbolic it has to be larger in size than ε₂ in both, and no such range is 0.05 eV wide. Within that stretch it comes nearest at 4.49 eV, where ε is −1.3 + 6.1i across c and 0.97 + 4.6i along c."]}, "run_times": {"this_property": ["r²SCAN single point with independent-particle optics (6 atoms, 8×8×8 k-mesh, 87 bands, k·p interpolation between the k-points): 50 s on 4 vCPUs (AMD EPYC)."]}}